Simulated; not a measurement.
{"formula": "Ru5Ir", "space_group": "Cm", "property": "electric field gradients and quadrupole couplings", "method": {"name": "r²SCAN", "program": "dft", "known_error": "These runs use's own PAW data, which differ from the ground state's."}, "notes": ["The gradients are for atoms at rest. Vzz is the tensor's principal value of largest size. A coupling is the size of eQVzz/h, for the isotope's tabulated quadrupole moment Q (Stone, IAEA, INDC(NDS)-0833, 2021). A site's number counts its element's sites in the structure's order.", "Spin–orbit coupling is left out, which can move the gradients at and beside Ir. In our tests it moved some heavy elements' by next to nothing, and Bi's in Bi₂Se₃ by over half."], "caution": "The crystal's structure or ground state is in some doubt; see the notes after the results.", "structure": {"cell": {"a": 9.759, "b": 2.709, "c": 6.353, "beta": 103.58}, "sites": [["Ru", "2a", 0, 0, 0], ["Ru", "2a", 0.0551, 0, 0.6084], ["Ru", "2a", 0.334, 0, 0.6642], ["Ru", "2a", 0.3898, 0, 0.2795], ["Ru", "2a", 0.6667, 0, 0.334], ["Ir", "2a", 0.7227, 0, 0.9439]], "relaxed_in": "r²SCAN", "starting_structure": "a calculated one from the Alexandria database"}, "values": {"sites": {"Ru1": {"Vzz_1e21_V_per_m2": -0.91, "asymmetry": 0.03, "isotope": "101Ru", "quadrupole_coupling_size_MHz": 10.1, "highest_NQR_line_MHz": 3.03}, "Ru2": {"Vzz_1e21_V_per_m2": -0.85, "asymmetry": 0.55, "isotope": "101Ru", "quadrupole_coupling_size_MHz": 9.46, "highest_NQR_line_MHz": 2.7}, "Ru3": {"Vzz_1e21_V_per_m2": -0.96, "asymmetry": 0.33, "isotope": "101Ru", "quadrupole_coupling_size_MHz": 10.6, "highest_NQR_line_MHz": 3.13}, "Ru4": {"Vzz_1e21_V_per_m2": -0.98, "asymmetry": 0.61, "isotope": "101Ru", "quadrupole_coupling_size_MHz": 10.9, "highest_NQR_line_MHz": 3.07}, "Ru5": {"Vzz_1e21_V_per_m2": -1.02, "asymmetry": 0.04, "isotope": "101Ru", "quadrupole_coupling_size_MHz": 11.3, "highest_NQR_line_MHz": 3.39}, "Ir": {"Vzz_1e21_V_per_m2": -2.07, "asymmetry": 0.12, "Vzz_axis": "at 42° to its shortest bond (to Ru)", "isotope": "191Ir", "quadrupole_coupling_size_MHz": 40.8, "highest_NQR_line_MHz": 20.4}}}, "ground_state": {"method": "r²SCAN", "program": "dft", "energy_above_hull_meV_per_atom": 6, "magnetic_order": "none"}, "notes_on_the_results": {"notes": ["By Löwdin's projections in the DFT code, Ir's d orbitals hold 7.80 electrons, and dxy + dx²−y² − (dxz + dyz)/2 − dz² is +0.03, with z along the axis of Vzz. These counts move charge from anions to cations, so they compare only between sites with like neighbours, and to about 0.03 electron. A positive imbalance makes Vzz more positive, but uneven p orbitals, which aren't counted, often outweigh it.", "The gradient at Ir is less sure than the known error says.", "At Ru1, Ru2, Ru3, Ru4 and Ru5, a coarser mesh of k-points may change the gradient by up to a quarter, or by 0.04 × 10²¹ V/m² where it is small.", "The remaining notes are on the crystal's structure and ground state.", "Another structure of this formula, one from Alexandria in space group P-62m, lies 6 meV per atom below the crystal."]}, "run_times": {"this_property": ["r²SCAN single point with electric field gradients (6 atoms, 5,400 k-points): 43 s on 16 vCPUs (Intel Xeon).", "r²SCAN single point with electric field gradients on a coarser k-mesh as a check (6 atoms, 2,450 k-points): 92 s on 4 vCPUs (Intel Xeon).", "r²SCAN single point (6 atoms, 1,152 k-points): 1.9 min on 4 vCPUs (Intel Xeon).", "Together these used 25 vCPU-minutes."]}}